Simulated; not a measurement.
{"formula": "LaAg3Se3", "space_group": "R-3", "property": "Seebeck coefficient against doping and temperature", "of": {"carriers": "holes"}, "method": {"name": "Boltzmann equation at a constant relaxation time, on HSE06's bands with spin–orbit coupling, as our own script fitted them to its levels and r²SCAN's", "program": "The DFT code and BoltzTraP2 26.3.1", "known_error": "In our only tests with gaps over 1 eV in r²SCAN, on three oxides and TiCoSb, whose gaps reach 2.2 eV, it fell short of all 14 measured coefficients, typically by a third."}, "notes": ["BoltzTraP2 interpolated the bands from 79 k-points that symmetry leaves distinct, and misses further points near the edges by about 2 meV.", "Each mass is that of one parabolic band with as many holes and the same conductivity or Seebeck coefficient.", "The values without an axis are for grains of all orientations side by side.", "While one sign of carrier conducts, the coefficient depends on how the relaxation time changes with energy, and not on its length. The second set of values has scattering in proportion to the density of states, which in doped crystals missed measurements by more, nearly always falling short, and sometimes had the wrong sign.", "Doping only moves the Fermi level in the static crystal's bands, which is crude at 10²¹ per cm³. Phonon drag and polarons are left out, and whether the crystal can be so doped or so heated isn't calculated.", "The remaining notes are on the crystal's structure and ground state.", "r²SCAN+rVV10 puts Cu's and Ag's filled d levels too high, so such a compound's gap is typically 0.6 to 1.1 eV too narrow, and can close."], "caution": "Some of these results are doubtful; see the notes after them.", "values": {"net_doping_per_cm3": [1e+18, 1e+19, 1e+20, 1e+21], "seebeck_coefficient_microvolt_per_K": {"300 K": [400, 214, 110, 59], "600 K": [572, 379, 222, 102], "900 K": [672, 475, 291, 132]}, "seebeck_coefficient_with_scattering_by_density_of_states_microvolt_per_K": {"300 K": [321, 134, 2, 23], "600 K": [439, 244, 80, 38], "900 K": [526, 330, 150, 50]}, "seebeck_coefficient_by_axis_microvolt_per_K": {"a": {"300 K": [390, 203, 93, 57], "600 K": [550, 357, 203, 100], "900 K": [655, 458, 277, 129]}, "c": {"300 K": [444, 261, 151, 62], "600 K": [626, 431, 257, 106], "900 K": [703, 505, 313, 136]}}, "conductivity_over_relaxation_time_1e18_per_ohm_m_s": {"300 K": [0.05, 0.46, 2.9, 24], "600 K": [0.032, 0.31, 2.7, 23], "900 K": [0.025, 0.25, 2.4, 20]}, "conductivity_over_relaxation_time_by_axis_1e18_per_ohm_m_s": {"a": {"300 K": [0.061, 0.55, 3.1, 21], "600 K": [0.034, 0.33, 2.6, 20], "900 K": [0.024, 0.24, 2.2, 17]}, "c": {"300 K": [0.028, 0.28, 2.7, 31], "600 K": [0.028, 0.28, 2.8, 29], "900 K": [0.027, 0.27, 2.7, 25]}}, "undoped_seebeck_coefficient_microvolt_per_K": {"900 K": -641}, "undoped_seebeck_coefficient_with_scattering_by_density_of_states_microvolt_per_K": {"900 K": -948}, "undoped_seebeck_coefficient_by_axis_microvolt_per_K": {"a": {"900 K": -614}, "c": {"900 K": -684}}, "undoped_conductivity_over_relaxation_time_1e18_per_ohm_m_s": {"900 K": 9.2e-05}, "undoped_conductivity_over_relaxation_time_by_axis_1e18_per_ohm_m_s": {"a": {"900 K": 8.3e-05}, "c": {"900 K": 0.00011}}, "undoped_carriers_of_each_sign_per_cm3": {"900 K": 650000000000000.0}, "fermi_level_below_the_valence_band_top_eV": {"300 K": [-0.06, 0.01, 0.11, 0.28], "600 K": [-0.19, -0.07, 0.06, 0.27], "900 K": [-0.37, -0.19, 0.0, 0.23]}, "conductivity_mass_in_electron_masses": {"300 K": [0.56, 0.61, 0.96, 1.2], "600 K": [0.88, 0.9, 1.0, 1.2], "900 K": [1.1, 1.1, 1.2, 1.4]}, "seebeck_mass_in_electron_masses": {"300 K": [0.48, 0.51, 0.87, 2.0], "600 K": [0.92, 0.95, 1.2, 1.9], "900 K": [1.3, 1.3, 1.5, 1.7]}, "highest_power_factor_over_relaxation_time_1e10_W_per_m_K2_s": {"300 K": 9.0, "600 K": 25, "900 K": 36}, "doping_at_that_power_factor_per_cm3": {"300 K": 6e+20, "600 K": 7e+20, "900 K": 7e+20}, "seebeck_coefficient_at_that_power_factor_microvolt_per_K": {"300 K": 78, "600 K": 120, "900 K": 153}, "with_a_coefficient_of_at_least_100_microvolt_per_K": {"highest_power_factor_over_relaxation_time_1e10_W_per_m_K2_s": {"300 K": 7.4}, "doping_at_that_power_factor_per_cm3": {"300 K": 3e+20}, "seebeck_coefficient_at_that_power_factor_microvolt_per_K": {"300 K": 100}}, "gap_of_these_bands_eV": 1.71}, "structure": {"cell": {"a": 7.509, "c": 21.143}, "sites": [["Ag", "18f", 0.0031, 0.3497, 0.3731], ["La", "6c", 0, 0, 0.1664], ["Se", "18f", -0.0064, 0.3338, 0.9101]], "relaxed_in": "r²SCAN+rVV10", "starting_structure": "a calculated one, made by putting other elements into a structure from the Materials Project or the Crystallography Open Database and relaxing it with the learned potential PET-OMat"}, "ground_state": {"method": "r²SCAN+rVV10", "program": "dft", "energy_above_hull_meV_per_atom": 34, "magnetic_order": "none"}, "notes_on_the_results": {"notes": ["The bands are r²SCAN's, corrected by a fit to HSE06's own levels at 34 k-points. Near the edges the fit misses a point that is left out of it by about 4 meV, on average.", "The bands have a gap of 1.71 eV, against a gap of 1.29 eV in r²SCAN with spin–orbit coupling. HSE06 places f bands only roughly, so these results would be unreliable if the narrow f bands of La lay near a band edge, which this calculation doesn't tell.", "Within 0.3 eV of their top, the valence bands have maxima at Γ (one valley) and at Γ (one valley, 0.17 eV lower).", "The undoped values hang on the gap, and the coefficient above all on the assumption that electrons and holes have the same relaxation time. At 900 K they hold only for a perfect crystal, since a real one's defects can outnumber so few carriers. At 900 K the coefficient can be tens of μV/K off, since the sums count no state over 18 kT from the Fermi level. At 300 and 600 K the gap is too wide for the sums to give them.", "The highest power factor is sought among the dopings of 10¹⁷ to 10²¹ per cm³ that give the coefficient the carriers' own sign, and leave the Fermi level within 0.5 eV of the gap. At 300 K its coefficient is under 100 μV/K in size, so the carriers' own conduction of heat would leave a poor thermoelectric."]}, "run_times": {"this_property": ["r²SCAN single point, 2 runs (14 atoms): 12 s (3×3×3 k-mesh) and 24 s (5×5×5 k-mesh) on 4 vCPUs (AMD EPYC).", "r²SCAN single point with band energies (14 atoms, 3×3×3 k-mesh, bands at 50 k-points): 11 s on 16 vCPUs (AMD EPYC).", "r²SCAN single point with band energies (14 atoms, 3×3×3 k-mesh, bands at 3 k-points): 11 s on 4 vCPUs (AMD EPYC).", "r²SCAN+SOC single point with band energies, 5 runs (14 atoms, 3×3×3 k-mesh): from 11 s (bands at 9 k-points) to 66 s (bands at 43 k-points) on 16 vCPUs, summing to 2.5 min.", "Gaussian-process model of a hybrid's correction to the bands, 3 runs: 1 to 2 s each on 4 vCPUs (AMD EPYC), summing to 4 s.", "HSE06+SOC single point with band energies, 5 runs (14 atoms, 16 k-points, bands at 6 k-points, light settings): 3.2 to 4.8 min each on 32 vCPUs (Intel Xeon), summing to 20 min.", "BoltzTraP2, band interpolation and Boltzmann transport (14 atoms, 9 bands, 79 irreducible k-points): 5 s on 4 vCPUs (AMD EPYC).", "BoltzTraP2, band interpolation and search for valleys (14 atoms, 9 bands, 79 irreducible k-points): 3 s on 4 vCPUs (AMD EPYC).", "Together these used 11 vCPU-hours."]}}